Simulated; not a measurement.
{"formula": "Sr2CrReO6", "space_group": "Fm-3m", "property": "optical response and colour of a metal", "method": {"name": "r²SCAN+U (U = 1 eV on Cr)", "program": "dft", "known_error": "In our tests on 21 metals, its reflectance near 633 nm missed the measured one by 4 percentage points in the median, but by 19 to 28 in copper, TiN and AuAl₂, and in an earlier test by 38 in VN."}, "notes": ["The spectrum is that of independent particles, without local fields or spin–orbit coupling. The free electrons' damping isn't calculated, but taken as 0.1 eV. The transitions between bands are smeared by 0.1 eV, and their lifetimes, which would smooth peaks and dips, are left out.", "A reflectance is a flat surface's at normal incidence, and the colour is that of its mirror reflection in daylight. They and ε are means over polarisations. The film is free-standing and has that mean ε, and the sunlight is AM1.5G. The sphere is far smaller than the wavelength, and a value for a range is a mean over photon energy.", "These are the figures of the magnetic order that is given, and can change much with that order. The plasma energy and colour can be far off if the moments are false.", "The lowest plasmon is taken as the first energy at which ε₁ rises through zero with an ε₂ under 2, or under 5 if that zero is sharp. The strongest peak of energy loss can lie far higher.", "The remaining notes are on the crystal's structure and ground state.", "The magnetic orders were compared without spin–orbit coupling, which is strong on Re, and can change which is lowest.", "r²SCAN+U can choose the wrong magnetic order, or give one to a crystal that really has none."], "caution": "The crystal's structure or ground state is in some doubt; see the notes after the results.", "values": {"unscreened_plasma_energy_of_free_electrons_eV": 2.36, "lowest_plasmon_eV": 1.04, "interband_onset_eV": null, "width_of_clear_window_above_plasmon_eV": 1.6, "reflectance_percent": {"450 nm": 29, "550 nm": 18, "633 nm": 15, "650 nm": 14}, "permittivity_at_633_nm": {"ε1": 5.1, "ε2": 0.07}, "interband_ε2": {"0.5 eV": 1.3, "0.75 eV": 0.3, "1 eV": 0.1, "1.25 eV": 0.04, "1.5 eV": 0.01, "2 eV": 0.0, "3 eV": 5.9, "5 eV": 5.0}, "colour_CIELAB": {"L*": 50, "a*": 2, "b*": -16, "C*": 16}, "sunlight_absorbed_by_an_opaque_piece_percent": 76, "daylight_through_a_10_nm_film_percent": 91, "absorption_of_a_small_sphere_in_water_um2_per_um3": {"400 to 700 nm": 2.8, "700 to 1350 nm": 2.6}, "mean_interband_ε2_from_800_to_2500_nm": 0.22}, "structure": {"cell": {"a": 7.818}, "sites": [["Sr", "8c", 0.25, 0.25, 0.25], ["Cr", "4a", 0, 0, 0], ["Re", "4b", 0.5, 0.5, 0.5], ["O", "24e", 0.2508, 0, 0]], "relaxed_in": "r²SCAN+U (U = 1 eV on Cr)", "starting_structure": "a calculated one from the Materials Cloud three-dimensional crystals database, as copied in the data set Massive Atomic Diversity"}, "ground_state": {"method": "r²SCAN+U", "program": "dft", "energy_above_hull_meV_per_atom": 0, "magnetic_order": "ferrimagnetic"}, "notes_on_the_results": {"notes": ["With the transitions between bands, the lowest plasmon lies at 1.04 eV, where the mean ε₁ rises through zero and ε₂, with the free electrons' part, is 0.57.", "Up to 8 eV, the mean ε₂ of the transitions between bands has local peaks of 10 at 3.1 eV, 5.9 at 4.9 eV and 4.7 at 5.8 eV. It is already over 1 at 0.3 eV, the lowest energy that is looked at, so no onset is given. But it falls under 1 higher up. Counting only energies below 5 eV, it stays there longest from 0.54 eV, and that stretch ends at 2.65 eV. It stays under 1 from the plasmon up to 2.65 eV, which is a clear window of 1.60 eV.", "Between 0.5 and 5 eV, a small sphere of it in water absorbs with its most prominent peak at 0.83 eV, where its cross-section for each volume is 76 μm² per μm³ and ε is −3.5 + 1.2i. The sphere's plasmon needs ε₁ near −3.5 and a small ε₂.", "The remaining notes are on the crystal's structure and ground state.", "The crystal comes out as a metal with its U, which suits insulators: a U favours moments, and an order of charges or orbitals that would open a gap can be missed."]}, "run_times": {"this_property": ["r²SCAN+U single point with independent-particle optics (10 atoms, 9×9×9 k-mesh, 59 empty bands, spin-polarised): 16 min on 4 vCPUs (AMD EPYC)."]}}